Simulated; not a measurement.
{"formula": "LaY3Ti4O12", "space_group": "Pm", "property": "magnetic ground state among collinear orders", "method": {"name": "r²SCAN+U (U = 1.4 eV on Ti)", "program": "dft", "known_error": "On oxides and halides with a U in our tests, it told rightly whether a magnet has a net moment or is an antiferromagnet in 158 of 184, missed measured ordered moments by 0.3 μB on average, and gave an order to 10 of 11 that really have none. Its competing phases and elements may have used one too. Put on one zero, their energies agreed within 0.13 meV per atom in nine of ten, but about one magnetic run in fifty ended in another state."}, "notes": ["The moments are spins alone, and a site's is that within a sphere whose radius is about 0.4 of its atom's shortest bond.", "A label such as Ti1 counts that element's sites, in the structure's order.", "A U can give moments to a compound with one d electron that really has none, as it does the metal SrVO₃, and VO₂, whose ions really pair."], "caution": "Some of these results are doubtful; see the notes after them.", "values": {"magnetic_order": "ferromagnetic", "kind_of_order_is_decided_in_this_method": true, "net_moment_μB_per_formula_unit": 4.0, "magnetisation_T": 0.2, "site_moments_μB": {"Ti1": 0.68, "Ti2": 0.67}, "list_of_orders": [{"order": "parallel spins", "energy_meV_per_magnetic_atom": 0}, {"order": "spins opposed in none of the Ti1–Ti1 pairs at 3.76 Å, none of the Ti2–Ti2 pairs at 3.80 Å, all at 3.88 Å and none of the Ti1–Ti2 pairs at 3.91 Å", "energy_meV_per_magnetic_atom": 1.0}, {"order": "spins opposed in all of the Ti1–Ti1 pairs at 3.76 Å, all of the Ti2–Ti2 pairs at 3.80 Å, none at 3.88 Å and none of the Ti1–Ti2 pairs at 3.91 Å", "energy_meV_per_magnetic_atom": 2.4}, {"order": "spins opposed in all of the Ti1–Ti1 pairs at 3.76 Å, all of the Ti2–Ti2 pairs at 3.80 Å, all at 3.88 Å and all of the Ti1–Ti2 pairs at 3.91 Å", "energy_meV_per_magnetic_atom": 14.6}]}, "structure": {"cell": {"a": 5.4, "b": 7.679, "c": 5.739, "beta": 90.07}, "sites": [["La", "1a", 0.0008, 0, 0.0023], ["Y", "1a", 0.4608, 0, 0.4928], ["Y", "1b", 0.5015, 0.5, 0.6359], ["Y", "1b", 0.9574, 0.5, 0.1442], ["Ti", "2c", 0.4797, 0.2554, 0.0654], ["Ti", "2c", 0.984, 0.2526, 0.5677], ["O", "1a", 0.5758, 0, 0.1068], ["O", "1a", 0.8625, 0, 0.5871], ["O", "1b", 0.103, 0.5, 0.5274], ["O", "1b", 0.3534, 0.5, 0.0197], ["O", "2c", 0.1822, 0.2031, 0.2673], ["O", "2c", 0.2984, 0.1979, 0.7487], ["O", "2c", 0.6796, 0.311, 0.3721], ["O", "2c", 0.7877, 0.3105, 0.8758]], "relaxed_in": "r²SCAN+U (U = 1.4 eV on Ti)", "starting_structure": "a calculated one from the Materials Project"}, "ground_state": {"method": "r²SCAN+U", "program": "dft", "energy_above_hull_meV_per_atom": 10}, "notes_on_the_results": {"notes": ["By their coarse meshes of k-points, the list's energies can be several meV off.", "The pairs that O bridges at over 140° are Ti–O–Ti at 3.80 to 3.96 Å (140 to 149°).", "This is the lowest state found from 35 collinear starts. The list's distances and energies, per Ti, are from rougher runs with fewer k-points, on the structure relaxed from parallel spins. With the full k-points, and relaxed only where that promised a gain, the best other state lies 1.0 meV per Ti higher. The best other state turns over less often than the simplest orders do, as with two layers up and two down, or unevenly, as with one spin in four. Against parallel spins, the lowest of the simplest lies at +3.3 meV per Ti with the full k-points. The list leaves out further states, from +3.3 up.", "The electrons with a U may settle in several states, and this is the lowest that a search found in this cell."]}}